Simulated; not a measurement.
{"formula": "YCuBC", "space_group": "P4/nmm", "property": "Bader charges", "method": {"name": "r²SCAN, with Bader's analysis of the density", "program": "our DFT code", "known_error": "In our tests on over 100 crystals, our DFT code's and VASP's mean charges of an element differed by 0.01 e in the median, and by about 0.3 e at most, in perchlorates, where our DFT code's match a calculation with all the electrons."}, "notes": ["A Bader charge is not an oxidation state: in a salt it's usually smaller, and in an alloy it also counts how the atoms share the space.", "Our own script averages the atoms' charges, and gives any maximum of the density on a bond between two like atoms of a non-metal or metalloid to those atoms.", "Electrons between the atoms, as in an electride, count as an atom's unless the density has a maximum there."], "structure": {"origin_choice": 2, "cell": {"a": 3.574, "c": 7.888}, "sites": [["Y", "2c", 0.25, 0.25, 0.3387], ["Cu", "2a", 0.75, 0.25, 0], ["B", "2c", 0.25, 0.25, 0.8297], ["C", "2c", 0.25, 0.25, 0.6457]], "relaxed_in": "r²SCAN", "starting_structure": "a calculated one from the Alexandria database"}, "values": {"mean_charges_e": {"Y": 1.88, "Cu": 0.0, "B": 0.46, "C": -2.33}, "mean_basin_volumes_Å3": {"Y": 13.3, "Cu": 12.8, "B": 7.7, "C": 16.6}}, "ground_state": {"method": "r²SCAN", "program": "our DFT code", "energy_above_hull_meV_per_atom": 28, "magnetic_order": "none"}, "run_times": {"this_property": ["Our DFT code, r²SCAN single point with Bader charges (8 atoms, 968 k-points): 18 s on 4 vCPUs (AMD EPYC)."]}}